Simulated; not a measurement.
{"formula": "V2Mo2O11", "space_group": "R-3m", "property": "phonon spectrum", "method": {"name": "harmonic phonons by finite displacements in r²SCAN+rVV10", "program": "Our DFT code for the forces and phonopy 4.13 for the interpolation, with our own scripts for the force constants and sums", "known_error": "In our tests of r²SCAN, 11 of 136 crystals with a measured structure had an imaginary mode, and in 7 crystals whose lowest mode was at 20i to 73i cm⁻¹, VASP's lay within 9 cm⁻¹ of it."}, "notes": ["The force constants are from frozen waves at 4 distinct wavevectors, on a superlattice that is at least 10 Å across.", "The LO–TO splitting is from Born charges and ε∞ found by perturbation theory in our DFT code with r²SCAN.", "The optical frequencies at Γ are without the shift of the longitudinal modes.", "The zone's boundary is listed only where a wave doubles the cell.", "The dispersion's lines are in the reciprocal axes of the conventional cell, and run from Γ up to the wave that doubles the primitive cell. A point with * is interpolated, which is least sure for the lowest branches, and can make a real mode imaginary. At ζ = 0 the longitudinal modes have their shift for that direction.", "A negative frequency is an imaginary one.", "Wavevectors q are in the reciprocal axes of the conventional cell."], "caution": "Some of these results are doubtful; see the notes after them.", "values": {"has_imaginary_modes": true, "most_imaginary_frequency_cm-1": -460, "most_imaginary_at": "q = (0, 0, 3/2)", "highest_frequency_cm-1": 1035, "optical_frequencies_at_gamma_cm-1": [-459, -459, -69, -69, -22, 65, 65, 122, 165, 166, 166, 183, 183, 210, 242, 269, 269, 286, 286, 323, 323, 332, 361, 361, 361, 366, 366, 402, 402, 425, 437, 437, 482, 688, 688, 724, 724, 766, 938, 969, 1024, 1028], "highest_longitudinal_frequency_at_gamma_cm-1": 1035, "frequencies_at_zone_boundary_cm-1": {"q = (0, 0, 3/2)": [-460, -460, -72, -72, -10, 33, 33, 55, 60, 60, 120, 146, 148, 148, 190, 190, 210, 249, 269, 269, 312, 312, 319, 319, 335, 341, 341, 366, 366, 405, 405, 423, 439, 439, 455, 482, 689, 689, 723, 723, 908, 941, 988, 1030, 1034], "q = (0, 1/2, 1)": [-403, -209, -63, -57, 75, 80, 90, 134, 141, 161, 162, 173, 199, 202, 210, 217, 238, 254, 265, 271, 275, 300, 307, 308, 309, 331, 333, 343, 349, 358, 402, 422, 427, 455, 460, 597, 652, 701, 725, 879, 896, 971, 980, 997, 1009], "q = (1/2, 0, 1/2)": [-402, -207, -66, -49, 68, 73, 104, 117, 138, 151, 158, 191, 198, 199, 200, 209, 236, 255, 257, 259, 274, 295, 300, 322, 325, 333, 334, 348, 353, 367, 397, 420, 428, 438, 469, 599, 658, 702, 724, 884, 897, 972, 976, 998, 1006]}, "dispersion_cm-1": {"(ζ, 0, 0)": {"ζ = 0": [-459, -75, -69, -22, 0, 0, 0, 65, 65, 85, 122, 165, 166, 183, 183, 210, 242, 255, 269, 270, 286, 323, 323, 332, 361, 361, 361, 366, 366, 401, 402, 408, 425, 437, 447, 482, 688, 724, 724, 766, 938, 939, 969, 1024, 1028], "ζ = 3/4*": [-430, -152, -61, -6, 64, 75, 103, 105, 113, 139, 151, 158, 158, 168, 188, 204, 226, 243, 247, 259, 269, 276, 319, 322, 329, 341, 347, 348, 362, 392, 398, 408, 428, 435, 493, 569, 671, 694, 726, 791, 918, 949, 982, 1016, 1021], "ζ = 1*": [-460, -460, -71, -71, -14, 29, 29, 46, 61, 61, 121, 151, 151, 151, 190, 190, 210, 248, 272, 272, 296, 296, 327, 327, 334, 345, 345, 365, 365, 405, 405, 423, 438, 438, 455, 482, 689, 689, 723, 723, 909, 940, 988, 1029, 1034], "ζ = 3/2": [-403, -209, -63, -57, 75, 80, 90, 134, 141, 161, 162, 173, 199, 202, 210, 217, 238, 254, 265, 271, 275, 300, 307, 308, 309, 331, 333, 343, 349, 358, 402, 422, 427, 455, 460, 597, 652, 701, 725, 879, 896, 971, 980, 997, 1009]}, "(ζ, ζ, 0)": {"ζ = 0": [-459, -75, -69, -22, 0, 0, 0, 65, 65, 85, 122, 165, 166, 183, 183, 210, 242, 255, 269, 270, 286, 323, 323, 332, 361, 361, 361, 366, 366, 401, 402, 408, 425, 437, 447, 482, 688, 724, 724, 766, 938, 939, 969, 1024, 1028], "ζ = 1/3*": [-336, -178, -170, 86, 118, 124, 128, 134, 142, 156, 156, 162, 178, 182, 222, 228, 238, 240, 255, 256, 267, 271, 299, 309, 310, 319, 331, 337, 370, 371, 391, 399, 400, 438, 507, 617, 620, 722, 722, 894, 895, 981, 985, 986, 989], "ζ = 1/2": [-403, -209, -63, -57, 75, 80, 90, 134, 141, 161, 162, 173, 199, 202, 210, 217, 238, 254, 265, 271, 275, 300, 307, 308, 309, 331, 333, 343, 349, 358, 402, 422, 427, 455, 460, 597, 652, 701, 725, 879, 896, 971, 980, 997, 1009]}, "(0, 0, ζ)": {"ζ = 0": [-459, -459, -69, -69, -22, 0, 0, 0, 65, 65, 122, 165, 166, 166, 183, 183, 210, 245, 269, 269, 286, 286, 323, 323, 332, 361, 361, 366, 366, 402, 402, 424, 437, 437, 456, 482, 688, 688, 724, 724, 911, 938, 988, 1028, 1035], "ζ = 3/4*": [-459, -459, -70, -70, -17, 24, 24, 37, 63, 63, 121, 154, 154, 156, 189, 189, 210, 247, 274, 274, 288, 288, 327, 327, 333, 351, 351, 365, 365, 404, 404, 423, 438, 438, 455, 482, 689, 689, 723, 723, 909, 940, 988, 1029, 1035], "ζ = 3/2": [-460, -460, -72, -72, -10, 33, 33, 55, 60, 60, 120, 146, 148, 148, 190, 190, 210, 249, 269, 269, 312, 312, 319, 319, 335, 341, 341, 366, 366, 405, 405, 423, 439, 439, 455, 482, 689, 689, 723, 723, 908, 941, 988, 1030, 1034]}}, "density_of_states": {"bin_width_cm-1": 100, "percent_of_modes": [6, 18, 17, 19, 9, 2, 4, 4, 2, 7, 3], "percent_imaginary": 8.0}, "mean_frequency_cm-1": null, "zero_point_energy_meV_per_atom": null, "vibrational_entropy_J_per_K_mol_atoms": null, "isochoric_heat_capacity_J_per_K_mol_atoms": null}, "structure": {"cell": {"a": 5.393, "c": 24.456}, "sites": [["V", "6c", 0, 0, 0.1304], ["Mo", "6c", 0, 0, 0.387], ["O", "6c", 0, 0, 0.317], ["O", "9d", 0.5, 0, 0.5], ["O", "18h", 0.1559, 0.8441, 0.0795]], "relaxed_in": "r²SCAN+rVV10", "starting_structure": "a calculated one from the Open Quantum Materials Database"}, "ground_state": {"method": "r²SCAN+rVV10", "program": "our DFT code", "energy_above_hull_meV_per_atom": 114, "magnetic_order": "none"}, "notes_on_the_results": {"notes": ["There are imaginary modes at 4 of the 4 wavevectors that were calculated. The lowest calculated mode is 460i cm⁻¹ at q = (0, 0, 3/2). It has 61% of its kinetic energy on O and 39% on V, and moves the atoms mostly perpendicular to c. O moves furthest. So the crystal would distort at 0 K.", "The sums over the modes don't count as values, since they need every mode to be real. With every imaginary mode, which is 8.0% of all, taken as a real one of the same size, the sums over the zone give a mean frequency of 383 cm⁻¹, a zero-point energy of 71.1 meV per atom, and at 298 K an entropy of 20.7 and a heat capacity of 18.6 J/(K·mol of atoms).", "The remaining notes are on the crystal's structure and ground state.", "At its size, the gap in r²SCAN+rVV10 is typically 20 to 40% too narrow, by our tests, and can be under half the real one."]}, "run_times": {"this_property": ["Our DFT code, r²SCAN+rVV10 single point (15 atoms, 256 k-points): 24 s on 4 vCPUs (AMD EPYC).", "Our DFT code, r²SCAN+rVV10 single point, 49 runs: from 17 s (15 atoms, 256 k-points) to 71 s (30 atoms, 128 k-points) on 16 vCPUs, summing to 33 min.", "Our DFT code, r²SCAN DFPT permittivity and Born charges with their ground state (15 atoms, 108 k-points, further k-points of its own for the field's response): 19 s on 16 vCPUs (AMD EPYC).", "phonopy, phonon spectrum and thermal properties from given force constants (15 atoms): 5 s on 4 vCPUs (AMD EPYC).", "phonopy, phonon density of states from given force constants (15 atoms): 4 s on 4 vCPUs (AMD EPYC).", "phonopy, phonon dispersion from given force constants (15 atoms): 2 s on 4 vCPUs (AMD EPYC).", "Together these used 8.9 vCPU-hours."]}}